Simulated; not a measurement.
{"material": "amorphous SiO₂/largely crystalline HfO₂ with an oxide layer of 50% Tc and 50% Y, at 3.6×10¹⁴ cations/cm²", "family": "thinner and thicker dipole layers between amorphous silica and largely crystalline hafnia", "design": {"dopant": "Tc", "codopant": "Y", "share": 50, "cations": 4}, "added_cations_1e14_per_cm2": {"Tc": 1.81, "Y": 1.81}, "method": "Learned potentials made this structure. NEP89 quenched the two films, and PET-MAD relaxed them, and then, with every mass set to 25 u, melted the middle of the stack at 5000 K, held it at 3200 K for 4.5 ps, cooled it to 1400 K in 9 ps and then to 100 K, and relaxed it. r²SCAN at 500 eV (PAW, Γ point, dipole correction) then relaxed it for up to 12 steps, towards 0.12 eV/Å. Atoms tagged 0 stayed where the potentials put them, and those tagged 2 moved as one body. The undoped stacks' and crystalline oxides' values were calculated beforehand in the DFT code, with the same PAW files. A threshold shift is the vacuum step of a blank, which is the same stack with a layer of HfO₂, less this stack's. In trials with Tc alone, at eight cations a cell, no chain of bonds joined the silica to the hafnia in 8 of 11 cells. The shift of such a cell is that of two separate faces with the oxide between them, and not of a bonded gate stack. The blank's layer has as many cations as this one. What HSE06 adds to the blank is taken from a blank with eight. No cell was tested for whether bonds still join the silica to the hafnia.", "check_against_measurements": "At this dose the method failed its check. With La, Al and Y, mean shifts from the blank were 0.165 V off, where predicting no shift gives 0.166, though the three came out in the measured order. From the stack with no layer, which wasn't the check's zero, they were 0.05 V off. The measured values were interpolated or scaled from other doses, and the other elements and quantities are unchecked at this one. No measured shift was compared for Tc. Measured with Y alone, in other stacks: −0.14 V for 0.1 nm of its oxide, and −0.22 V for 0.7 nm (Zheng et al., IEEE Transactions on Electron Devices, 2022).", "limits": "There is no silicon channel, gate metal or fixed charge, and the layer was put at the interface by hand. The potentials have no explicit long-range electrostatics. PET-MAD's energies favour large dipoles more than r²SCAN's do, so it probably exaggerates differences between layers. The slab's free faces can set its gap. The melt's height is fixed by an assumed volume for each oxide, which the added thickness mostly repeats.", "note": "This is one small glass. Its step scatters from glass to glass by 0.6 to 1.2 V, depending on the layer, so only the mean of many is a prediction. A state's shares are as the DFT code divides it among the atoms, and another division would give other shares.", "zero_of_the_shifts": "The blank only adds HfO₂ to HfO₂, which should shift nothing, yet its vacuum step lies 0.21 ± 0.05 V from that of the stack with no layer, for an unknown cause. So the zero of these shifts is unsure by about that much, and those from the blank were mostly more negative than the measured ones.", "threshold_shift_of_all_cells_V": {"mean": -0.266, "standard_error": 0.083, "cells": 114, "mean_from_the_stack_with_no_layer": -0.044}, "r2SCAN": {"vacuum_step_hafnia_less_silica_eV": -1.197, "slab_gap_eV": 1.419, "highest_filled_state_shares": {"O": 0.96, "Si": 0.0, "Hf": 0.04, "Tc": 0.0, "Y": 0.0}, "lowest_empty_state_shares": {"O": 0.48, "Si": 0.0, "Hf": 0.03, "Tc": 0.49, "Y": 0.0}, "threshold_shift_V": -0.194, "largest_force_left_eV_per_angstrom": 0.086, "dopants": {"Tc": {"effective_coordination_number": 4.38, "oxygen_bond_angstrom": 1.773, "share_of_its_oxygens_on_Si": 0.0, "share_of_its_oxygens_on_Hf": 0.8}, "Y": {"effective_coordination_number": 4.88, "oxygen_bond_angstrom": 2.278, "share_of_its_oxygens_on_Si": 0.25, "share_of_its_oxygens_on_Hf": 0.67}}, "Si_O_Si_bridges": 45, "oxygens_on_one_Si": 6, "O_O_bonds": 0}, "structure_from_the_learned_potentials": {"cell_angstrom": [10.5, 10.5, 29.0], "elements": "O O O O O O O O O O Si O O Si O Si O Si Si Si O O Si O Si Si O O O O O O O O O Si Si Si Si O O O O Si Si Si Si O O O O O O Si O Si Si Si O Si Si O O O Si O O O O O O O O O Hf O O Hf O O O O Hf Hf O Hf Hf O O O O O O O Hf Hf Hf O O O Hf O O O O Hf O O O O O Hf Hf O O O O Hf O O O Hf Hf O O Hf Hf O O O Hf O Hf O O Hf Hf O Hf O Hf O O O Tc O O Y O Y O O O Tc O O O O", "tags": "11111101011001100110110011000111111010000000110010101101010001010100000021221212222211112112111112211221111222121222221121212211222221111121221111111111111111", "positions_angstrom": [[1.85, 5.818, 11.544], [4.01, 6.857, 12.714], [9.346, 9.93, 10.979], [1.25, 0.427, 10.093], [9.677, 6.355, 11.19], [5.59, 1.513, 17.462], [4.453, 9.65, 6.878], [6.198, 0.103, 15.288], [8.537, 1.467, 6.429], [8.592, 6.003, 14.333], [3.428, 5.586, 11.825], [7.376, 3.233, 5.116], [0.946, 4.693, 7.118], [3.694, 2.491, 12.452], [5.773, 0.072, 10.671], [6.876, 3.673, 9.04], [5.668, 2.308, 6.641], [5.878, 0.254, 12.273], [1.652, 1.986, 10.372], [7.638, 4.477, 6.157], [7.454, 4.851, 10.022], [6.973, 2.128, 9.551], [7.037, 1.801, 5.902], [3.736, 7.984, 8.937], [10.079, 3.37, 12.145], [10.317, 10.251, 9.689], [4.227, 7.091, 6.53], [0.634, 2.072, 6.71], [2.06, 8.692, 7.011], [8.702, 8.63, 13.6], [3.83, 4.137, 12.462], [4.097, 5.716, 10.357], [7.468, 0.232, 12.653], [0.75, 2.382, 11.662], [6.404, 9.445, 17.533], [10.15, 5.696, 7.142], [7.749, 7.337, 14.188], [1.544, 3.213, 7.447], [5.978, 0.838, 9.288], [6.539, 0.26, 5.524], [0.088, 8.867, 8.844], [5.784, 6.479, 8.507], [7.687, 3.846, 7.655], [4.573, 2.698, 7.767], [5.296, 7.82, 12.398], [4.791, 6.986, 9.657], [0.469, 8.68, 7.262], [9.09, 5.178, 6.017], [5.56, 7.82, 10.804], [5.279, 3.87, 8.682], [5.134, 9.392, 12.908], [10.352, 9.984, 6.486], [3.158, 2.091, 10.964], [8.935, 10.018, 12.589], [9.738, 0.863, 8.616], [0.431, 6.165, 12.266], [5.798, 6.813, 6.9], [9.049, 5.277, 10.116], [4.536, 1.378, 8.723], [9.944, 0.983, 7.016], [3.575, 8.362, 7.348], [6.58, 7.173, 13.09], [6.461, 5.6, 6.07], [0.165, 4.701, 13.026], [6.073, 9.755, 6.741], [5.098, 1.628, 12.689], [9.519, 5.755, 8.635], [6.605, 8.215, 6.589], [3.15, 3.108, 7.106], [6.627, 10.364, 8.157], [1.504, 2.949, 9.035], [10.481, 7.232, 6.745], [4.666, 1.388, 22.066], [4.248, 7.454, 16.811], [1.163, 8.109, 23.456], [1.161, 9.363, 21.873], [10.275, 10.498, 13.358], [6.412, 5.525, 22.356], [2.06, 3.067, 18.611], [1.166, 6.638, 22.068], [6.412, 4.15, 23.826], [8.159, 9.365, 21.873], [9.913, 5.526, 22.356], [4.665, 2.858, 23.458], [8.074, 7.59, 18.509], [10.037, 1.383, 17.382], [1.52, 1.178, 14.948], [2.668, 2.057, 13.607], [8.162, 6.641, 22.066], [0.048, 0.013, 15.95], [3.015, 0.247, 20.221], [1.166, 4.112, 21.876], [5.199, 7.469, 19.194], [8.113, 1.789, 16.356], [1.181, 9.631, 19.809], [10.055, 6.906, 17.83], [3.296, 6.645, 18.517], [2.915, 1.71, 23.883], [2.912, 4.151, 23.834], [2.974, 1.185, 16.302], [0.317, 8.862, 14.597], [9.908, 1.711, 23.883], [2.915, 6.962, 23.884], [6.246, 5.171, 20.224], [2.191, 9.62, 14.726], [8.516, 4.381, 18.895], [2.879, 5.424, 20.202], [6.412, 9.402, 23.831], [8.163, 1.393, 22.057], [4.663, 6.64, 22.064], [1.376, 5.968, 18.174], [9.91, 0.275, 22.357], [1.225, 4.439, 19.66], [6.412, 6.959, 23.883], [9.913, 6.961, 23.882], [4.669, 9.364, 21.871], [4.66, 4.113, 21.875], [2.912, 0.276, 22.356], [1.18, 0.53, 18.346], [8.447, 0.156, 18.046], [1.162, 1.388, 22.073], [3.055, 1.389, 18.319], [4.664, 8.109, 23.456], [9.3, 5.121, 17.214], [2.913, 9.402, 23.825], [8.163, 2.859, 23.452], [4.648, 9.308, 19.741], [0.632, 7.391, 13.253], [8.163, 4.117, 21.87], [6.418, 1.708, 23.88], [8.162, 8.11, 23.457], [9.911, 4.153, 23.827], [6.415, 0.273, 22.355], [2.689, 8.233, 19.535], [9.862, 0.051, 20.292], [6.357, 7.18, 17.424], [8.325, 9.372, 19.637], [10.31, 8.321, 19.248], [1.163, 2.861, 23.46], [10.44, 7.721, 16.164], [2.914, 5.523, 22.36], [9.908, 9.402, 23.828], [9.874, 5.397, 20.026], [4.366, 4.84, 18.007], [5.52, 4.067, 19.103], [6.781, 5.198, 17.8], [4.498, 2.708, 19.472], [4.059, 9.511, 15.893], [6.462, 10.147, 20.156], [9.395, 4.151, 14.967], [9.085, 2.829, 13.255], [6.945, 2.997, 18.929], [3.981, 10.04, 17.998], [6.842, 0.575, 16.824], [9.817, 2.931, 18.766], [0.335, 2.592, 15.89], [9.626, 3.877, 10.672], [7.035, 7.673, 15.614]]}, "structure_after_r2SCAN": {"cell_angstrom": [10.5, 10.5, 29.0], "elements": "O O O O O O O O O O Si O O Si O Si O Si Si Si O O Si O Si Si O O O O O O O O O Si Si Si Si O O O O Si Si Si Si O O O O O O Si O Si Si Si O Si Si O O O Si O O O O O O O O O Hf O O Hf O O O O Hf Hf O Hf Hf O O O O O O O Hf Hf Hf O O O Hf O O O O Hf O O O O O Hf Hf O O O O Hf O O O Hf Hf O O Hf Hf O O O Hf O Hf O O Hf Hf O Hf O Hf O O O Tc O O Y O Y O O O Tc O O O O", "tags": "11111101011001100110110011000111111010000000110010101101010001010100000021221212222211112112111112211221111222121222221121212211222221111121221111111111111111", "positions_angstrom": [[1.876, 5.742, 11.566], [4.029, 6.87, 12.7], [9.366, 9.94, 10.924], [1.301, 0.411, 10.048], [9.7, 6.307, 11.189], [5.537, 1.658, 17.155], [4.453, 9.65, 6.878], [6.222, 0.354, 14.962], [8.537, 1.467, 6.429], [8.613, 6.0, 14.174], [3.463, 5.586, 11.819], [7.376, 3.233, 5.116], [0.946, 4.693, 7.118], [3.745, 2.525, 12.384], [5.761, 0.056, 10.658], [6.876, 3.673, 9.04], [5.668, 2.308, 6.641], [5.893, 0.263, 12.249], [1.675, 1.974, 10.344], [7.638, 4.477, 6.157], [7.46, 4.84, 10.035], [6.969, 2.128, 9.558], [7.037, 1.801, 5.902], [3.736, 7.984, 8.937], [10.055, 3.318, 12.061], [10.352, 10.259, 9.66], [4.227, 7.091, 6.53], [0.634, 2.072, 6.71], [2.06, 8.692, 7.011], [8.762, 8.64, 13.471], [3.937, 4.157, 12.446], [4.107, 5.726, 10.348], [7.486, 0.233, 12.589], [0.736, 2.318, 11.628], [6.286, 9.601, 17.153], [10.15, 5.696, 7.142], [7.805, 7.35, 14.044], [1.544, 3.213, 7.447], [5.978, 0.838, 9.288], [6.539, 0.26, 5.524], [0.088, 8.867, 8.844], [5.784, 6.479, 8.507], [7.687, 3.846, 7.655], [4.573, 2.698, 7.767], [5.296, 7.843, 12.356], [4.791, 6.994, 9.644], [0.469, 8.68, 7.262], [9.09, 5.178, 6.017], [5.544, 7.863, 10.769], [5.279, 3.87, 8.682], [5.134, 9.408, 12.907], [10.352, 9.984, 6.486], [3.183, 2.145, 10.908], [8.956, 10.05, 12.509], [9.738, 0.863, 8.616], [0.443, 6.083, 12.265], [5.798, 6.813, 6.9], [9.057, 5.256, 10.099], [4.536, 1.378, 8.723], [9.944, 0.983, 7.016], [3.575, 8.362, 7.348], [6.617, 7.202, 12.971], [6.461, 5.6, 6.07], [0.142, 4.611, 12.981], [6.073, 9.755, 6.741], [5.13, 1.65, 12.64], [9.519, 5.755, 8.635], [6.605, 8.215, 6.589], [3.15, 3.108, 7.106], [6.627, 10.364, 8.157], [1.504, 2.949, 9.035], [10.481, 7.232, 6.745], [4.595, 1.564, 21.795], [4.226, 7.601, 16.547], [1.093, 8.286, 23.184], [1.09, 9.54, 21.601], [10.299, 10.551, 13.263], [6.342, 5.701, 22.084], [2.014, 3.222, 18.337], [1.095, 6.814, 21.797], [6.341, 4.326, 23.554], [8.089, 9.542, 21.602], [9.843, 5.703, 22.084], [4.595, 3.034, 23.186], [7.956, 7.729, 18.305], [9.982, 1.449, 17.17], [1.429, 1.222, 14.724], [2.683, 2.094, 13.491], [8.092, 6.817, 21.794], [0.0, 0.053, 15.812], [2.949, 0.402, 19.961], [1.096, 4.288, 21.604], [5.117, 7.621, 18.938], [8.072, 2.018, 16.148], [1.11, 9.77, 19.551], [9.952, 6.982, 17.686], [3.216, 6.796, 18.246], [2.845, 1.886, 23.612], [2.842, 4.327, 23.563], [2.897, 1.281, 16.066], [0.332, 8.869, 14.469], [9.838, 1.888, 23.612], [2.845, 7.138, 23.612], [6.111, 5.342, 19.962], [2.169, 9.679, 14.558], [8.486, 4.422, 18.705], [2.825, 5.589, 19.934], [6.342, 9.578, 23.56], [8.093, 1.569, 21.786], [4.593, 6.816, 21.793], [1.311, 6.097, 17.936], [9.84, 0.452, 22.085], [1.184, 4.576, 19.399], [6.342, 7.135, 23.611], [9.843, 7.137, 23.61], [4.599, 9.541, 21.599], [4.59, 4.289, 21.603], [2.842, 0.452, 22.084], [1.146, 0.672, 18.115], [8.348, 0.26, 17.769], [1.092, 1.564, 21.801], [3.008, 1.535, 18.056], [4.594, 8.286, 23.184], [9.23, 5.193, 17.032], [2.843, 9.579, 23.553], [8.093, 3.036, 23.18], [4.578, 9.455, 19.492], [0.657, 7.317, 13.24], [8.093, 4.294, 21.598], [6.347, 1.885, 23.609], [8.092, 8.286, 23.185], [9.841, 4.329, 23.556], [6.345, 0.449, 22.084], [2.61, 8.392, 19.241], [9.788, 0.224, 20.009], [6.282, 7.271, 17.197], [8.265, 9.51, 19.406], [10.216, 8.449, 19.057], [1.093, 3.037, 23.189], [10.368, 7.81, 16.042], [2.844, 5.699, 22.089], [9.838, 9.579, 23.557], [9.816, 5.552, 19.764], [4.318, 5.026, 17.72], [5.471, 4.221, 18.807], [6.727, 5.265, 17.54], [4.419, 2.887, 19.161], [4.068, 9.67, 15.65], [6.397, 10.294, 19.866], [9.203, 4.07, 14.856], [8.986, 2.781, 13.099], [6.888, 3.116, 18.718], [3.947, 10.195, 17.756], [6.808, 0.73, 16.532], [9.805, 3.02, 18.582], [0.268, 2.636, 15.678], [9.659, 3.842, 10.581], [7.103, 7.73, 15.456]]}, "run_times": ["melt and quench of 2 cells with the learned potential PET-MAD, 64 runs (158 atoms): 2,080 to 5,128 s each on 4 vCPUs (AMD EPYC, Intel Xeon).", "r²SCAN relaxation, 128 runs (158 atoms): 125 to 677 s each on 16 vCPUs (AMD EPYC, Intel Xeon).", "HSE06 single point, 3 runs (158 atoms): 720 to 1,061 s each on 16 vCPUs (AMD EPYC)."]}